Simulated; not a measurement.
{"formula": "BeSe", "space_group": "F-43m", "property": "the gap in a hybrid whose exact exchange follows the crystal's screening at every distance", "method": {"name": "a range-separated dielectric-dependent hybrid, starting from the crystal as relaxed in r²SCAN", "program": "dft", "run_in": "DD-RSH-CAM with spin–orbit coupling", "in_general": "DD-RSH-CAM (Chen et al., 2018, Phys. Rev. Materials 2, 073803) has full exact exchange at short range, and at long range a share 1/ε∞, by r²SCAN. Elements beyond Ni bring spin–orbit coupling, except beside some lanthanides. Zero-point motion is omitted. On 37 semiconductors without O or Cu, at measured cells, its mean error was 0.16 eV, and plain HSE06's 0.22. Many oxides' gaps are 0.5 to 1 eV too wide. The DFT code gives the permittivity, the screening and the levels. Our own scripts fit the range, and find the band edges, taking levels between the k-mesh's points from a like hybrid of shorter range."}, "notes": ["The DFT code calculated the crystal as relaxed in r²SCAN, with no atom moved, and made its orbitals self-consistent in the dielectric-dependent hybrid DD-RSH-CAM. Here its share of exact exchange falls from 100% at short range to 18.0% at long range, and the rest is PBE's. The share is half way down when two electrons are 0.38 Å apart.", "The share at long range is the inverse of the electronic permittivity, which by perturbation theory in r²SCAN is 5.57."], "structure": {"cell": {"a": 5.163}, "sites": [["Be", "4a", 0, 0, 0], ["Se", "4c", 0.25, 0.25, 0.25]], "relaxed_in": "r²SCAN", "starting_structure": "a calculated one from the Materials Project"}, "values": {"band_gap_by_DD-RSH-CAM_in_eV": 3.81, "excess_of_the_least_direct_gap_over_the_band_gap_by_DD-RSH-CAM_in_eV": 1.99, "electronic_permittivity_by_r²SCAN": 5.57, "inverse_range_of_the_screening_in_Å⁻¹": 1.27}, "notes_on_the_results": {"notes": ["The inverse range, μ = 1.27 Å⁻¹, is fitted to the screening, as calculated at 136 wavevectors in the random-phase approximation on r²SCAN's bands.", "Band gap in DD-RSH-CAM, with spin–orbit coupling: 3.81 eV, indirect, from Γ to X. The least direct gap is 5.81 eV, at Γ. Without the coupling the band gap is 3.96 eV."]}, "run_times": {"this_calculation": ["r²SCAN DFPT permittivity and Born charges with their ground state (2 atoms, 7×7×7 k-mesh, 8×8×8 k-mesh for the field's response in a reduced basis): 12 s on 4 vCPUs (AMD EPYC).", "RPA@r²SCAN dielectric matrix at one q-point with its ground state (2 atoms, 16 k-points, 309 empty bands, 150 eV screening cutoff): 1 s on 4 vCPUs (AMD EPYC).", "DD-RSH-CAM single point (2 atoms, 5×5×5 k-mesh): 4 s on 16 vCPUs (Intel Xeon).", "DD-RSH-CAM's screened stand-in single point with band energies (2 atoms, 5×5×5 k-mesh, bands at 2 k-points): 5 s on 16 vCPUs (Intel Xeon).", "r²SCAN+SOC single point with band energies (2 atoms, 6×6×6 k-mesh, with a search for the band edges over many further k-points): 8 s on 4 vCPUs (AMD EPYC).", "DD-RSH-CAM+SOC single point (2 atoms, 5×5×5 k-mesh): 13 s on 16 vCPUs (AMD EPYC).", "DD-RSH-CAM's screened stand-in+SOC single point with band energies (2 atoms, 5×5×5 k-mesh, bands at 1 k-point): 8 s on 16 vCPUs (AMD EPYC).", "Together these used 9.4 vCPU-minutes."]}}